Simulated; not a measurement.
{"formula": "CsFe(SeO4)2", "space_group": "P-3m1", "property": "Bader charges", "method": {"name": "r²SCAN+U (U = 2.5 eV on Fe), with Bader's analysis of the density", "program": "our DFT code", "known_error": "In our tests on over 100 crystals, our DFT code's and VASP's mean charges of an element differed by 0.01 e in the median, and by about 0.3 e at most, in perchlorates, where our DFT code's match a calculation with all the electrons."}, "notes": ["Sites are numbered by element in the order of the structure's list, and are given only where an element's atoms differ by 0.05 e or more.", "A Bader charge is not an oxidation state: in a salt it's usually smaller, and in an alloy it also counts how the atoms share the space.", "Our own script averages the atoms' charges, and gives any maximum of the density on a bond between two like atoms of a non-metal or metalloid to those atoms.", "The remaining notes are on the crystal's structure and ground state.", "In our tests on oxides, the gap in r²SCAN with a U missed measured ones by 0.5 eV on average, and was about as often too wide as too narrow.", "r²SCAN+U can choose the wrong magnetic order, or give one to a crystal that really has none."], "caution": "The crystal's structure or ground state is in some doubt; see the notes after the results.", "structure": {"cell": {"a": 5.412, "c": 8.556}, "sites": [["Cs", "1a", 0, 0, 0], ["Fe", "1b", 0, 0, 0.5], ["Se", "2d", "1/3", "2/3", 0.295], ["O", "2d", "1/3", "2/3", 0.1063], ["O", "6i", 0.1672, 0.8328, 0.3569]], "relaxed_in": "r²SCAN+U (U = 2.5 eV on Fe)", "starting_structure": "a calculated one from the Materials Cloud three-dimensional crystals database, as copied in the data set Massive Atomic Diversity"}, "values": {"mean_charges_e": {"Cs": 0.93, "Fe": 2.1, "Se": 3.06, "O": -1.14}, "charges_of_unlike_sites_e": {"O1": -1.09, "O2": -1.16}, "mean_basin_volumes_Å3": {"Cs": 36.2, "Fe": 7.4, "Se": 8.4, "O": 17.1}}, "ground_state": {"method": "r²SCAN+U", "program": "our DFT code", "energy_above_hull_meV_per_atom": 46, "magnetic_order": "antiferromagnetic"}, "notes_on_the_results": {"notes": ["The basins leave out 9% of the cell, where the density is under 0.001 electrons per bohr³.", "The remaining notes are on the crystal's structure and ground state.", "The crystal lies 46 meV per atom above another structure of this formula, one from Alexandria in space group R-3.", "A non-collinear magnetic order, of which none was calculated, is likely to be lower."]}, "run_times": {"this_property": ["Our DFT code, r²SCAN+U single point with Bader charges (24 atoms, 120 k-points, spin-polarised): 44 s on 16 vCPUs (AMD EPYC)."]}}